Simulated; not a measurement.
{"property": "capture of carriers at a defect's level", "host": "α-Al₂O₃", "formula": "Al2O3", "space_group": "R-3c", "defect": "Hf on a site of Al next to Si on a site of Al", "symbol": "Hf_Al–Si_Al", "level": "(-1/-2)", "series": ["Capture at the levels of Hf_Al–Si_Al in α-Al₂O₃", "Capture at the (-1/-2) level of Hf_Al in α-Al₂O₃, alone and with a neighbouring defect", "Capture at the (-1/-2) level of Si_Al in α-Al₂O₃, alone and with a neighbouring defect"], "method": "Every value is calculated by DFT, and not measured, in our plane-wave PAW DFT code. Each is under its method's name: the screened hybrid HSE06; DD-r²SCAN, which is r²SCAN with a share of 1/ε∞ = 0.322 of unscreened exact exchange; the middle-range hybrid HISS; or plain r²SCAN, whose gap is too narrow. The cell has 190 sites, on r²SCAN's lattice, with one mean-value k-point and smooth cutoffs centred on 510 eV (HSE06 and HISS) and 540 eV (DD-r²SCAN and r²SCAN). Each charge's start came from a search of many sites, shapes and spins in r²SCAN and HSE06, on an earlier build. HSE06 relaxed those starts. To find two states that a downhill path joins, one charge's structure is then given the other charge and relaxed. Each method relaxed both states at those spins, and followed each along the line through the minima, with closed shells kept unpolarised. Lower electronic states were searched for at both minima's structures, and not at the other points. The points take a looser SCF tolerance than the default, which moved a test's energy by under 0.2 meV. Where the carrier leaves its orbital on the defect, the difference of the two curves is extended as a straight line. Levels have Kumagai and Oba's correction (Phys. Rev. B 89, 195205), and count from that method's own band edges. The ions beyond the cell are added, as a second vibration that a point charge displaces, to the relaxation energies, Huang–Rhys factors, light, barriers and cross-sections. Cross-sections follow Alkauskas, Yan and Van de Walle (Phys. Rev. B 90, 075202), on each method's anharmonic curves. All take HSE06's electron–phonon coupling with the bands within 26 meV of the edge, uncorrected for the cell's charge, and a point charge's Sommerfeld factor at HSE06's harmonic mean mass. That analysis is by our own code. There is no spin–orbit coupling, dispersion term, vibrational entropy or narrowing of the gap by vibrations.", "lab_check": {"result": "This kind missed most of the marks that were set before it was compared with measurements. Only its levels passed. The figures are HSE06's, mostly for Si, Ge and GaN, and no gate oxide or silicon nitride was checked.", "levels": "Passed in HSE06 and DD-r²SCAN, and missed in the other two. 55 of 57 were found, and missed by 0.13 eV on average (10% of the gap), and by up to 0.67. DD-r²SCAN's missed by 0.13, HISS's by 0.18 and r²SCAN's by 0.28. Differences within a host missed by 0.14 eV, which is 90% of their mean size, though those over 0.2 eV had the right sign in 93% of pairs. The only three in oxides (Ga₂O₃ and ZnO) were all about 0.4 eV too shallow (34 to 71% of their depth). HSE06's gaps of GaN and AlN are 8% too narrow, and the other hybrids' 5 to 16% too wide. Oxides' gaps may be further off.", "relaxation_energies": "Missed. 20 were too large by 0.17 eV on average (53% of the measured mean), as an offset and not a factor, and the other hybrids' were larger still. In GaN about 0.07 eV of that comes from how the measured ones are defined. Changes within a host were good to 28%, and those over 0.1 eV had the right sign in 96% of pairs. Ten phonon energies were 37% too low, largely as they leave out the ions beyond the cell.", "light": "Missed. All 16 energies were too low, by 0.45 eV on average (17%; DD-r²SCAN's missed by 12% and HISS's by 11%) and by up to 1.3 in ZnO, though changes over 0.2 eV within a host all had the right sign. Ten widths in GaN were within 11% on average, but their order was unreliable.", "cross_sections": "Missed badly. 30 of 44 got a value. The 16 that release under three times their relaxation energy were off by a median factor of 10, and by up to 10⁵. The other 14 were off by a median factor of about 6,000, and by up to 10¹⁰ or more, nearly all too low, as were all 7 at attractive centres.", "barriers": "Missed. The cross-sections' own had a value for only 11, which missed by 0.02 eV on average, or as much as their size. Of the 16 classical barriers on the curves, 8 were under 0.1 eV, and the rest were 0.12 to 2.3 eV. So a high barrier or a small cross-section here doesn't show that the real capture is slow."}, "known_error": "A random sample, of 69 levels of 25 defects, was repeated in HSE06 in a cell about twice as large, at one k-point. In gaps over 2 eV the levels moved by 0.3% of the gap on average, the relaxation energies by 1.5% of their mean and the barriers by 5% of theirs. In narrower gaps those were 1.3%, 7% and 27%, the last mostly in a few cases. Cross-sections typically moved under twofold, but at worst by over 10⁵ (in Ge). By the later, fuller set of those repeats, about one in nine distances between the minima, and one in seven Huang–Rhys factors, moved by 10% or more. Searching 26 crossings in all coordinates changed their barriers by about 20% of their mean, and lowered 5 by over 0.1 eV. In a small cell, VASP's HSE06 repeated 172 sums of the two relaxation energies to 0.3% of their mean in the wider gaps, and to 0.5% in the narrower. In one more it ended in another electronic state, and was 55% higher. A barrier that rests on an extended curve is rough. Searching 61 defects again, with three times the random moves, found a lower state at 7 of their 183 stable charges (4%).", "definitions": "Q is the mass-weighted distance along the straight line from the higher charge's minimum (x = 0) to the lower's (x = 1). A charge's relaxation energy is its energy at the other's structure above its own minimum. Its phonon energy is from the cell's curvature along Q about that minimum, and its Huang–Rhys factor counts the phonons in its relaxation. A barrier on the curves is the least classical energy at which the two states meet, with the carrier at its band's edge. Tunnelling or a crossing off the line can make a real activation energy far lower, and a repulsive centre's field adds to it. Marcus's is (released − λ)²/4λ, for the mean relaxation energy λ, where the two are within twofold. A capture is inverted if it releases more than the final charge's relaxation energy. Light's energies are vertical ones, between the level and that band's edge. They're given where they lie in the gap and both charges keep the carrier on the defect, and don't show that it glows. A width is at half height, for a Gaussian. It takes one vibration along the line for all those in the cell, and so is narrower than they would give wherever soft and stiff ones both take part. A cross-section is for direct capture by many phonons alone, into one final structure, and is the coefficient over √(3kT/m), with the density-of-states mass. It leaves out capture through excited or hydrogen-like states, other vibrations, Auger capture and light, so a real one can be far larger. The carrier is taken to be in its band, though many oxides trap holes by themselves. A host's atom between the sites, with an empty site beside it, has sometimes just swung aside by about 1 Å, with its bonds whole. A small v is a vacancy.", "notes_with_values_in_HSE06_unless_they_name_another_method": ["Some of these results are doubtful; see the notes after them."], "band_gap_eV": {"HSE06": 8.11, "DD-r²SCAN": 10.15, "HISS": 9.45, "r²SCAN": 7.15}, "level_above_valence_band_eV": {"HSE06": 6.95, "DD-r²SCAN": 8.21, "HISS": 7.67, "r²SCAN": 6.31}, "distance_between_the_minima_u½Å": {"HSE06": 4.54, "DD-r²SCAN": 4.64, "HISS": 4.66, "r²SCAN": 4.5}, "longest_move_of_an_atom_Å": {"HSE06": 0.79, "DD-r²SCAN": 0.82, "HISS": 0.82, "r²SCAN": 0.79}, "part_of_each_relaxation_energy_from_ions_beyond_the_cell_eV": 0.39, "states": [{"charge": -1, "net_spin_μB": 1, "structure_in_HSE06": "One Si lies 0.54 Å from a 6-fold site of Al, with 3 O at 1.87 Å. One Hf lies 0.53 Å from a 6-fold site of Al, with 6 O at 1.99 to 2.22 Å. Those two atoms are 2.66 Å apart.", "relaxation_energy_eV": {"HSE06": 2.48, "DD-r²SCAN": 2.72, "HISS": 2.7, "r²SCAN": 2.51}, "phonon_energy_meV": {"HSE06": 44, "DD-r²SCAN": 44, "HISS": 44, "r²SCAN": 43}, "Huang_Rhys_factor": {"HSE06": 52.0, "DD-r²SCAN": 56.0, "HISS": 56.0, "r²SCAN": 52.0}}, {"charge": -2, "net_spin_μB": 0, "structure_in_HSE06": "One Si lies 0.63 Å from a 6-fold site of Al, with 3 O at 1.94 Å and 1 Al at 2.36 Å. One Hf lies 0.57 Å from a 6-fold site of Al, with 6 O at 1.98 to 2.24 Å. Those two atoms are 2.71 Å apart. Of the host's other atoms, these have drawn apart: Al–O from 1.97 to 2.70 Å, Al–O from 1.97 to 2.70 Å and Al–O from 1.97 to 2.70 Å.", "relaxation_is_a_rough_one_from_an_extended_curve_in": "r²SCAN", "relaxation_energy_eV": {"HSE06": 2.04, "DD-r²SCAN": 2.36, "HISS": 2.41, "r²SCAN": 1.95}, "phonon_energy_meV": {"HSE06": 48, "DD-r²SCAN": 50, "HISS": 50, "r²SCAN": 48}, "Huang_Rhys_factor": {"HSE06": 38.0, "DD-r²SCAN": 43.0, "HISS": 44.0, "r²SCAN": 36.0}}], "electron_capture": {"reaction": "Hf_Al–Si_Al(-1) + e⁻ → Hf_Al–Si_Al(-2)", "centre": "repulsive", "energy_released_eV": {"HSE06": 1.16, "DD-r²SCAN": 1.94, "HISS": 1.77, "r²SCAN": 0.85}, "barrier_on_the_curves_eV": {"HSE06": 0.23, "DD-r²SCAN": 0.05, "HISS": 0.11, "r²SCAN": 0.35}, "Marcus's_barrier_eV": {"HSE06": 0.13, "DD-r²SCAN": 0.04, "HISS": 0.06, "r²SCAN": 0.22}, "absorbed_light_that_frees_the_carrier_eV": {"HSE06": 3.65, "DD-r²SCAN": 4.67, "HISS": 4.48, "r²SCAN": 3.36}, "direct_multiphonon_cross_section_at_300_K_cm²": {"HSE06": 7.8e-19, "DD-r²SCAN": 4.4e-16, "HISS": 6.4e-17, "r²SCAN": 6.7e-21}, "its_range_among_the_hybrids_in_decades": 2.8, "in_HSE06": {"coupling_eV_per_u½Å": 0.071, "coupling_taken_at": "Hf_Al–Si_Al(-2)", "Sommerfeld_factor_at_300_K": 0.011, "coefficient_at_300_K_cm³_per_s": 1.5e-11, "cross_section_cm²": {"150 K": 6.7e-21, "450 K": 8.8e-18}, "its_activation_energy_near_300_K_eV": 0.17}}, "hole_capture": {"reaction": "Hf_Al–Si_Al(-2) + h⁺ → Hf_Al–Si_Al(-1)", "centre": "attractive", "energy_released_eV": {"HSE06": 6.95, "DD-r²SCAN": 8.21, "HISS": 7.67, "r²SCAN": 6.31}, "barrier_rests_on_an_extended_curve_in": "HSE06", "barrier_on_the_curves_eV": {"HSE06": "over 2.5", "DD-r²SCAN": "not found, as the level stops moving", "HISS": "not found, as the level stops moving", "r²SCAN": "not found, as the level stops moving"}, "Marcus's_barrier_eV": {"HSE06": 2.44, "DD-r²SCAN": "over 2.5", "HISS": "over 2.5", "r²SCAN": 1.86}, "emitted_light_eV": {"HSE06": 4.47, "DD-r²SCAN": 5.48, "HISS": 4.97, "r²SCAN": 3.79}, "its_width_at_0_K_eV": {"HSE06": 0.59, "HISS": 0.61, "r²SCAN": 0.59}, "doubts_on_the_cross_section": "An attractive centre often captures much faster through its hydrogen-like states.", "direct_multiphonon_cross_section_at_300_K_cm²": {"HSE06": "under 1e-24"}, "in_HSE06": {"coupling_eV_per_u½Å": 0.013, "coupling_taken_at": "Hf_Al–Si_Al(-2)", "Sommerfeld_factor_at_300_K": 31.0}}, "agreement_between_methods": {"the_level_lies": {"in the gap's upper half": "HSE06, DD-r²SCAN, HISS and r²SCAN"}, "the_electron's_capture_is": {"not inverted": "HSE06, DD-r²SCAN, HISS and r²SCAN"}, "the_hole's_capture_is": {"inverted": "HSE06, DD-r²SCAN, HISS and r²SCAN"}, "range_of_λ_among_the_hybrids_as_percent_of_its_mean": 12}, "atoms_in_HSE06": {"orbital_that_takes_the_carrier": "By Löwdin's projections at x = 0.43 and one k-point, which can make like atoms differ, it has 47% on Si1 (mostly p), 11% on Al1 (mostly p), 6% on O2 (mostly p), 6% on O3 (mostly p) and 6% on O1 (mostly p), and 2% on the half of the atoms that is furthest from the defect.", "bonds_and_near_distances_that_change_most_Å_from_-1_to_-2": ["Al1–O12 2.003 → 2.704", "Al1–O11 2.003 → 2.704", "Al1–O13 2.003 → 2.703", "Al2–O11 1.964 → 1.879", "Al2–O13 1.964 → 1.879", "Al2–O12 1.964 → 1.879"], "columns": "atom | place at x = 0, in Å from the defect's middle | move to x = 1, in Å | moments at x = 0 and 1, in μB | Bader charges likewise", "nearest_atoms": ["Si1 | 0.00 0.00 1.33 | 0.00 0.00 0.09 | 0.41 0.00 | 1.32 0.54", "Hf1 | 0.00 0.00 -1.33 | 0.00 0.00 0.04 | 0.04 0.00 | 2.52 2.52", "O1 | 1.84 -0.13 1.64 | 0.08 0.00 -0.02 | 0.09 0.00 | -1.75 -1.74", "O2 | -1.03 -1.53 1.64 | -0.04 -0.07 -0.02 | 0.09 0.00 | -1.75 -1.74", "O3 | -0.81 1.66 1.64 | -0.04 0.07 -0.02 | 0.09 0.00 | -1.75 -1.74", "O4 | -1.87 -0.02 -0.65 | 0.00 0.00 0.01 | 0.00 0.00 | -1.58 -1.58", "O5 | 0.91 1.63 -0.65 | 0.00 0.00 0.01 | 0.00 0.00 | -1.58 -1.58", "O6 | 0.95 -1.61 -0.65 | 0.00 0.00 0.01 | 0.00 0.00 | -1.58 -1.58", "O7 | -1.00 1.44 -2.69 | 0.00 0.00 0.02 | 0.00 0.00 | -1.66 -1.67", "O8 | -0.75 -1.59 -2.69 | 0.00 0.00 0.02 | 0.00 0.00 | -1.66 -1.67", "O9 | 1.75 0.15 -2.69 | 0.00 0.00 0.02 | 0.00 0.00 | -1.66 -1.67", "O10 | -1.69 0.11 3.81 | -0.10 -0.01 0.01 | 0.03 0.00 | -1.74 -1.75", "Al1 | 0.00 0.00 4.58 | 0.00 0.00 -0.79 | 0.05 0.00 | 2.58 2.48", "Al2 | 0.00 0.00 7.28 | 0.00 0.00 -0.14 | 0.00 0.00 | 2.59 2.59", "O11 | -0.73 -1.26 5.96 | -0.03 -0.06 0.07 | 0.00 0.00 | -1.73 -1.71", "O12 | 1.46 0.00 5.96 | 0.06 0.00 0.07 | 0.00 0.00 | -1.73 -1.71", "O13 | -0.72 1.26 5.96 | -0.03 0.06 0.07 | 0.00 0.00 | -1.73 -1.71"]}, "curves_in_HSE06": {"columns": "x | Q in u½Å | the cell's energy in eV above its own minimum, of Hf_Al–Si_Al(-1) | of Hf_Al–Si_Al(-2). Brackets mark a point that the curve leaves out, as one charge's electrons are changing their state there or before it, and a dash one that wasn't obtained.", "points": ["-0.59 | -2.69 | 2.632 | (4.796)", "-0.46 | -2.08 | 1.433 | (3.582)", "-0.32 | -1.46 | 0.635 | (2.716)", "-0.19 | -0.88 | 0.206 | (2.165)", "0.00 | 0.00 | 0.000 | 1.641", "0.14 | 0.65 | 0.081 | 1.372", "0.29 | 1.30 | 0.283 | 1.125", "0.43 | 1.94 | 0.557 | 0.866", "0.57 | 2.59 | 0.878 | 0.588", "0.71 | 3.24 | 1.239 | 0.315", "0.86 | 3.89 | 1.645 | 0.094", "1.00 | 4.54 | 2.087 | 0.000", "1.18 | 5.36 | 2.727 | 0.225", "1.29 | 5.85 | 3.280 | 0.636", "1.41 | 6.39 | (4.206) | 1.442", "1.52 | 6.90 | – | 2.648"]}, "repeats": {"HSE06_in_80_sites_at_one_k_point": {"level_above_valence_band_eV": 7.21, "distance_u½Å": 4.26, "relaxation_energies_eV": [2.52, 2.06], "barriers_eV": {"electron": 0.32, "hole": "not found, as the level stops moving"}, "sum_of_that_cell's_own_two_relaxation_energies_at_those_structures_eV": {"HSE06 in our DFT code": 3.525, "HSE06 in VASP 6.6.1, at 600 eV": 3.503, "the RPA on HSE06's orbitals, in our DFT code, for which one k-point is rough, above all in a narrow gap": 3.664}}, "HSE06_in_380_sites_at_one_k_point": {"level_above_valence_band_eV": 6.9, "distance_u½Å": 4.46, "relaxation_energies_eV": [2.42, 2.05], "barriers_eV": {"electron": 0.21, "hole": "over 2.5"}, "cross_sections_at_300_K_cm²": {"electron": 1.1e-18, "hole": "under 1e-24"}}}, "host_crystal": {"primitive_cell_Å": ["-4.7596 0.0000 0.0000", "2.3798 -4.1219 0.0000", "-2.3798 1.3740 4.3321"], "supercell_matrix": [[-2, -3, -1], [0, 2, -1], [3, 0, -1]], "nearest_image_Å": 12.7, "means_over_directions_in_r²SCAN": {"optical_permittivity": 3.1, "static_permittivity": 10.1, "mean_longitudinal_optical_phonon_meV": 108}, "masses_of_one_band_and_valley_in_HSE06": {"electron": {"density_of_states": 0.38, "harmonic_mean": 0.38}, "hole": {"density_of_states": 2.1, "harmonic_mean": 0.9}}}, "notes_on_the_results": {"notes_with_values_in_HSE06_unless_they_name_another_method": ["Hf_Al–Si_Al(-1) is never the lowest charge (a negative U), by at least 0.42 eV: 0 and -2 are equal at 7.37 eV from the valence band's edge.", "In HSE06, DD-r²SCAN, HISS and r²SCAN an atom moves by over 0.6 Å, so one straight vibration describes the change only roughly.", "In DD-r²SCAN, HISS and r²SCAN the level stops moving along the line before it reaches the valence band. An excited state, which an extended curve may follow, or other motions could still take it there, so this doesn't show that holes are captured slowly.", "In DD-r²SCAN the curves leave out one or more points at or between the minima, from where the energy or slope breaks from their trend, so barriers beyond that are less sure."]}, "run_times": ["HSE06 relaxation and search for lower electronic states in our DFT code, 3 runs (190 atoms): 22 to 38 s each on one H100.", "HSE06 in our DFT code: both charges' relaxations, the points of both curves, and the searches for lower electronic states, 3 runs (80 to 380 atoms): 96 to 562 s each on one H100.", "HSE06 relaxation of the perfect supercell, and band edges in the primitive cell, in our DFT code, 3 runs (80 to 380 atoms): 9 to 22 s each on one H200.", "HSE06 electron–phonon couplings with the band edges in our DFT code, 2 runs (190 to 380 atoms): 103 to 374 s each on one H100.", "DD-r²SCAN in our DFT code: both charges' relaxations, the points of both curves, and the searches for lower electronic states (190 atoms): 342 s on one H100.", "DD-r²SCAN relaxation of the perfect supercell, and band edges in the primitive cell, in our DFT code (190 atoms): 14 s on one H200.", "HISS in our DFT code: both charges' relaxations, the points of both curves, and the searches for lower electronic states (190 atoms): 324 s on one H100.", "HISS relaxation of the perfect supercell, and band edges in the primitive cell, in our DFT code (190 atoms): 28 s on one H200.", "r²SCAN in our DFT code: both charges' relaxations, the points of both curves, and the searches for lower electronic states (190 atoms): 827 s on 32 vCPUs (Intel Xeon 6975P-C).", "r²SCAN relaxation of the perfect supercell, and band edges in the primitive cell, in our DFT code (190 atoms): 12 s on 32 vCPUs (AMD EPYC).", "HSE06 search for the two states' crossing in all coordinates, in our DFT code (190 atoms): 531 s on one H100.", "two points in the RPA on HSE06's orbitals in our DFT code, in the small cell, 2 runs (80 atoms): 106 to 127 s each on one H100."]}